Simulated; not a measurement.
{"material": "amorphous Al₅₃Hf₂₉Si₁₈ oxide", "nominal_atomic_percent": {"Al": 19.38, "Hf": 10.6, "O": 63.44, "Si": 6.58}, "how_its_cells_were_made": "The learned potential PET-MAD-S 1.6 cooled 6 melts of about 103 atoms (starting temperature 3900 to 4400 K) at 86 to 98 K/ps, with its pressure corrected to DFT's, to 45% of their starting temperature, and then to 300 K in a few ps. VASP, in r²SCAN+rVV10 without spin, then relaxed each glass's atoms and volume at 0 K. Springs kept the hot anions from pairing. So fast a quench leaves more disorder than a real glass has, and the composition may really crystallise or unmix.", "cell": "Number 1 of 6. One cell's values scatter about the glass's.", "atoms_in_the_cell": {"Al": 20, "Hf": 11, "O": 66, "Si": 7}, "structure": {"method": "A learned potential's quench, last relaxed in r²SCAN+rVV10 by our DFT code.", "cubic_cell_side_angstrom": 10.604, "positions_angstrom": {"Al": [[9.58, 8.01, 0.19], [9.05, 5.33, 9.45], [7.27, 9.98, 7.39], [9.61, 2.7, 4.13], [2.77, 3.36, 10.12], [4.52, 10.59, 5.7], [0.66, 9.29, 2.93], [7.17, 0.66, 4.12], [3.95, 7.92, 3.04], [4.02, 7.36, 5.9], [3.98, 6.15, 8.86], [9.02, 9.22, 5.41], [1.59, 9.11, 8.98], [4.15, 10.46, 0.34], [8.13, 1.98, 9.73], [5.5, 9.85, 2.4], [7.55, 7.9, 2.6], [6.69, 4.19, 9.08], [4.17, 4.24, 7.0], [9.24, 5.72, 2.4]], "Hf": [[8.72, 0.47, 1.56], [2.6, 7.7, 0.5], [2.3, 1.46, 3.6], [0.98, 1.02, 0.14], [2.12, 1.86, 7.24], [7.15, 4.29, 4.03], [5.62, 6.06, 1.27], [5.57, 2.59, 1.61], [1.44, 5.64, 7.56], [1.79, 6.05, 3.11], [1.52, 9.2, 5.84]], "O": [[3.57, 6.07, 7.0], [3.04, 7.3, 4.42], [10.58, 5.77, 3.52], [9.64, 1.56, 0.07], [4.08, 3.22, 0.57], [7.33, 9.98, 2.65], [5.74, 9.59, 0.5], [8.45, 0.58, 8.3], [9.71, 5.13, 0.78], [4.62, 0.76, 9.52], [7.81, 10.55, 5.64], [2.56, 7.47, 8.94], [0.11, 1.73, 7.36], [5.7, 8.03, 2.93], [5.67, 0.38, 7.09], [10.17, 9.84, 6.69], [3.71, 6.5, 2.05], [6.66, 9.05, 8.77], [2.18, 1.91, 9.26], [2.3, 3.86, 6.8], [0.7, 2.38, 4.22], [3.73, 9.07, 6.05], [1.92, 10.12, 3.93], [0.26, 5.16, 9.23], [10.59, 10.3, 1.66], [8.81, 7.01, 9.61], [2.78, 4.61, 4.04], [7.95, 8.07, 4.35], [2.57, 9.81, 10.34], [5.35, 4.54, 2.89], [4.04, 2.5, 3.39], [0.67, 8.13, 10.34], [1.29, 7.44, 6.61], [5.72, 7.15, 5.71], [4.84, 0.8, 1.73], [8.89, 1.19, 3.5], [5.05, 4.15, 5.39], [7.99, 5.04, 7.86], [8.0, 8.3, 6.72], [4.23, 2.51, 7.6], [2.17, 1.22, 1.66], [2.0, 10.2, 7.53], [10.34, 5.13, 6.63], [1.17, 3.33, 0.38], [6.94, 7.51, 0.73], [6.28, 4.55, 0.23], [1.65, 5.77, 0.98], [7.43, 5.96, 2.73], [1.56, 7.94, 2.32], [8.39, 3.7, 9.69], [8.41, 9.47, 0.16], [6.56, 2.38, 8.71], [8.85, 3.93, 3.07], [3.75, 9.19, 1.86], [0.19, 10.34, 9.2], [3.13, 1.11, 5.6], [4.52, 6.87, 10.35], [7.22, 1.66, 0.69], [5.28, 4.93, 8.29], [10.44, 8.92, 4.44], [2.79, 4.83, 9.15], [7.9, 5.77, 5.47], [8.57, 3.41, 5.55], [5.45, 10.53, 4.21], [6.65, 2.36, 3.59], [9.24, 7.59, 1.93]], "Si": [[6.92, 8.84, 10.32], [5.26, 1.48, 8.3], [7.28, 7.32, 5.63], [4.22, 3.97, 3.99], [10.04, 0.36, 7.88], [8.81, 4.77, 6.49], [0.58, 4.82, 0.22]]}}, "density": {"method": "The volume that VASP's r²SCAN+rVV10 gave after the learned potential's quench.", "known_error": "It was 4% from the measured density (root mean square) in 45 oxide glasses and dense films.", "g_per_cm3": 5.23}, "thermal_conductivity": {"method": "Calculated by the harmonic theory of Allen and Feldman, in r²SCAN+rVV10 without spin, by our plane-wave PAW DFT code. That relaxed the cell's atoms again at its volume, to 0.003 eV/Å, and found its force constants by perturbation theory, at 500 eV and Γ. They were interpolated to 4×4×4 wavevectors, with the long-ranged forces of the Born charges. A mode's diffusivity sums its couplings to the others by the heat flux, and we gave that sum's delta function a Gaussian's standard deviation of 1.4 meV, which is four spacings of the lower half of the modes. The modes have Bose–Einstein statistics, and the structure is frozen at every temperature. Anharmonicity, the long free paths of sound waves, any electrons' heat and a film's interfaces are left out.", "known_error": "It usually reads low, and it failed its check on films. For about 55 bulk oxide glasses at room temperature, it gave a median 0.8 of the measured value, and 0.65 to 1.1 for eight in ten. About a quarter of those were measured as diffusivities, which we multiplied by our own heat capacities. For 19 oxide and nitride films the median was 0.8 too, but that range was 0.5 to 1.6, and it predicted the changes between one laboratory's films no better than assuming none. In–Zn and In–Ga–Zn oxides read 0.45 to 0.75, and no oxide of Hf or Zr could be checked. Other temperatures are nearly unchecked, and the cold values can be much lower still, as Si₃N₄'s was at 100 K.", "at_300_k_w_per_m_k": 0.923, "along_x_y_and_z_at_300_k_w_per_m_k": [0.968, 0.894, 0.907], "by_temperature_w_per_m_k": {"100 K": 0.381, "150 K": 0.573, "200 K": 0.725, "250 K": 0.839, "300 K": 0.923, "400 K": 1.03, "500 K": 1.1, "600 K": 1.14}}, "dielectric_response": {"method": "Perturbation theory in r²SCAN+rVV10 by our DFT code, on a shifted 2×2×2 mesh, with the ions' part from the harmonic modes at Γ. One soft mode can dominate that part in a cell.", "known_error": "These weren't themselves checked against measurements. In 356 oxide cells both constants were a median 2% above those of a method in VASP, whose static constant erred by about 25% against measured oxides. That one was 1.6 to 1.8 times too high for five of nine films with much La or Zr, and only 0.4 to 0.6 of the four highest measured constants, those of Nb₂O₅, SrTa₂O₆, LaLuO₃ and a bismuth borate.", "electronic_dielectric_constant": 3.24, "static_dielectric_constant": 10.5, "mean_born_charges_e": {"Al": 2.91, "Hf": 4.62, "O": -2.01, "Si": 3.34}}, "run_times": ["r²SCAN+rVV10 relaxation, perturbation theory with a field and Allen–Feldman sums in our DFT code (104 atoms): 486 s on 16 vCPUs (AMD EPYC)."]}